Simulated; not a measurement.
{"what": "The least recoil energy that knocks ZrCl₃ off a surface, as in sputtering and in the ion step of plasma atomic layer etching", "surface": "bare monoclinic ZrO₂(-111), then modified (O replaced by 2 Cl: 7 in the cell, or 5.3 per nm²)", "kick": "It's given to the group ZrCl₃, led by its Zr, along the outward normal. All its atoms get the same velocity, whereas a real collision usually hits one. Of a recoil of the Zr alone, only 46% would be the motion of the group as a whole, so its threshold could be quite different.", "series": "Other records change the material, its ending, the modifier, its coverage, the kicked atoms or the angle.", "method": "Born–Oppenheimer molecular dynamics in plane-wave PAW DFT, with r²SCAN in VASP, a cutoff of 400 eV and no dipole correction. It has Γ alone, Gaussian smearing of 0.08 eV, whose free energy it follows, and the PAW files Cl, O and Zr_sv.", "search": "The kicked atoms are given one common velocity, and the rest start still, at 0 K. Velocity Verlet moves them on VASP's forces, with no thermostat and a time step that keeps each move under about 0.1 Å. As bonds stretch, the electrons are solved again from spin-polarised starts, and a lower state is taken. A trial near the threshold then goes back to about where that state became the lower. The energy that it still gains is added to the outward motion of the kicked atoms and their ligands. A trial ends once the leading atom has turned back, or has come clear, with whatever it carries, by 2.5 Å more than the covalent radii's sum and at least 4 Å, or by 0.8 Å less once it's over the whole slab and pulled by under 0.2 eV/Å. One that does neither in 1.6 ps or 700 steps, or that nears the slab's next image, counts as not leaving. One that is clear counts as leaving if it has energy to spare. That is its kinetic energy along the normal, less the binding that remains and the numerical drift of the total energy, of which a hot molecule, or one with atoms that weren't kicked, is charged only its rise's share. The binding comes from the slab and the fragment calculated apart, each neutral and as it stands. Kicks are tried until one that takes it off and one that doesn't lie within 6%. That assumes that a stronger kick never does less, which can fail where the atom runs into others or can take them with it. Where that seemed likely, a weaker kick was tried too.", "limits": "This is one site and one direction, and counts only the first flight. What leaves is taken to be neutral, and the electrons stay in their lowest state that was found. Their total spin is free to change, which a real flight may be too quick for, and would then cost more. There are no vibrations, which would spread the threshold, and no spin–orbit coupling, which would lower it for a heavy open-shell atom. It isn't the ion energy at which sputtering begins, since an ion passes on only part of its energy, and that has to be turned outwards.", "check_against_measurements": "Three thresholds in r²SCAN were checked against electron-beam damage. A threshold's largest part is the energy to free an atom, which was checked by 24 elements' cohesive energies, without zero-point or spin–orbit terms. In r²SCAN those are a mean of 0.36 eV (6%) off, and the differences between elements 0.51 eV (25%), of which 94% have the right sign. The three thresholds meet the marks that were set beforehand, and those differences miss theirs, of 20%. Neither check has a surface of this sort, so it's unchecked.", "slab": "Zr₃₆Cl₁₄O₆₅, over 133 Å². The slab was cut from the bulk crystal, with 3 trilayers, of which the lowest is held. Its back is bare and relaxed. The modified layer is the lowest, in r²SCAN+rVV10 in our DFT code, of those that learned potentials proposed after 13,319 trial structures. A plasma leaves a layer that is less ordered, and often thicker. Its lattice is r²SCAN+rVV10's, from our DFT code. Its free atoms were relaxed in r²SCAN in VASP, to a largest force of 0.03 eV/Å.", "threshold_in_r²SCAN": {"eV": 2.0, "between_eV": [1.925, 2.031], "found": "where the spare energy vanishes, by interpolation", "the_Zr_leaves_just_above_it_as": "ZrCl₄"}, "doubts": ["Some of these results are doubtful; see the notes after them."], "the_kicked_atoms": {"about": "In r²SCAN, before the kick. Bonds are judged by distance, up to 1.25 times the covalent radii's sum, but none is counted between a compound's cations, and only one for an H on a non-metal. Bader's charges scatter by about 0.1 e between like atoms.", "kicked_mass_Da": 197.6, "depth_of_the_Zr_under_the_highest_atom_Å": 1.59, "bonds_to_the_rest_Å": {"Zr–Cl": [2.63, 2.69, 2.74]}, "bonds_within_the_group_Å": {"Zr–Cl": [2.34, 2.34, 2.35]}, "Bader_charges_e": {"the_kicked_Zr": 2.38, "the_whole_group": 0.63, "mean_of_the_atoms_that_hold_it": {"Cl": -0.68}}, "the_slab's_gap_on_these_k_points_eV": 3.34}, "frozen_removal_energy": {"about": "The energy to take the kicked atoms far away with every atom frozen, theirs and the slab's, as single points on the r²SCAN structure. The slab and the free atoms are each neutral, and each the lowest that a few starting spins led to. The other methods start from r²SCAN's electronic states, and only rVV10 has long-range dispersion. Nothing relaxes, so it's more than a desorption energy.", "eV": {"r²SCAN": 6.03, "r²SCAN+rVV10": 6.36, "PBEsol": 5.94, "RPBE": 4.97, "HSE06": 6.03}, "the_methods": "agree that it costs energy", "spread_eV": 1.39, "spread_%_of_r²SCAN's": 23.0, "moments_in_r²SCAN_μB": {"free ZrCl₃": 1, "the slab that is left": 1.0}}, "trials_in_r²SCAN": [{"kick_eV": 1.825, "outcome": "ZrCl₄ comes clear, but would fall back", "after_fs": 479, "steps_calculated": 161, "highest_rise_of_the_group's_centre_Å": 1.84, "kinetic_energy_along_the_normal_eV": 0.1, "binding_that_remains_eV": 0.14, "spare_eV": -0.05, "drift_of_the_total_energy_%_of_the_kick": 3.0}, {"kick_eV": 1.925, "outcome": "ZrCl₄ comes clear, but would fall back", "after_fs": 461, "steps_calculated": 155, "highest_rise_of_the_group's_centre_Å": 1.97, "kinetic_energy_along_the_normal_eV": 0.12, "binding_that_remains_eV": 0.14, "spare_eV": -0.02, "drift_of_the_total_energy_%_of_the_kick": 3.2}, {"kick_eV": 2.031, "outcome": "ZrCl₄ leaves", "after_fs": 446, "steps_calculated": 150, "highest_rise_of_the_group's_centre_Å": 2.1, "kinetic_energy_along_the_normal_eV": 0.15, "binding_that_remains_eV": 0.13, "spare_eV": 0.01, "drift_of_the_total_energy_%_of_the_kick": 3.6}, {"kick_eV": 2.143, "outcome": "ZrCl₄ leaves", "after_fs": 425, "steps_calculated": 143, "highest_rise_of_the_group's_centre_Å": 2.21, "kinetic_energy_along_the_normal_eV": 0.18, "binding_that_remains_eV": 0.11, "spare_eV": 0.06, "drift_of_the_total_energy_%_of_the_kick": 3.4}, {"kick_eV": 2.261, "outcome": "ZrCl₄ leaves", "after_fs": 377, "steps_calculated": 127, "highest_rise_of_the_group's_centre_Å": 2.19, "kinetic_energy_along_the_normal_eV": 0.21, "binding_that_remains_eV": 0.09, "spare_eV": 0.11, "drift_of_the_total_energy_%_of_the_kick": 3.1}, {"kick_eV": 2.52, "outcome": "ZrCl₄ leaves", "after_fs": 362, "steps_calculated": 122, "highest_rise_of_the_group's_centre_Å": 2.44, "kinetic_energy_along_the_normal_eV": 0.28, "binding_that_remains_eV": 0.06, "spare_eV": 0.2, "drift_of_the_total_energy_%_of_the_kick": 3.0}, {"kick_eV": 3.145, "outcome": "ZrCl₄ leaves", "after_fs": 218, "steps_calculated": 74, "highest_rise_of_the_group's_centre_Å": 2.09, "kinetic_energy_along_the_normal_eV": 0.55, "binding_that_remains_eV": 0.1, "spare_eV": 0.45, "drift_of_the_total_energy_%_of_the_kick": 0.9}, {"kick_eV": 5.241, "outcome": "ZrCl₄ leaves", "after_fs": 155, "steps_calculated": 53, "highest_rise_of_the_group's_centre_Å": 2.41, "kinetic_energy_along_the_normal_eV": 1.86, "binding_that_remains_eV": 0.09, "spare_eV": 1.75, "drift_of_the_total_energy_%_of_the_kick": 0.5}, {"kick_eV": 8.735, "outcome": "ZrCl₄ leaves", "after_fs": 141, "steps_calculated": 50, "highest_rise_of_the_group's_centre_Å": 3.11, "kinetic_energy_along_the_normal_eV": 4.06, "binding_that_remains_eV": 0.05, "spare_eV": 3.97, "drift_of_the_total_energy_%_of_the_kick": 0.6}], "the_slowest_flight_that_left": {"about": "In r²SCAN, after the kick of 2.031 eV. The rise, the kinetic energy and the pull are along the normal, for the centre of mass of the kicked atoms with any ligands that hung on them, less any that have broken away. Their moment is that within the PAW spheres, which hold only part of it.", "columns": ["fs", "rise_Å", "kinetic_energy_eV", "the_cell's_potential_energy_eV", "pull_back_eV_per_Å", "moment_μB"], "rows": [[38.04, 0.5, 1.4, 0.53, 2.04, 0.0], [98.04, 1.01, 0.28, 1.27, 1.83, 0.0], [257.04, 1.5, 0.11, 1.22, 0.34, 0.0], [410.03, 2.01, 0.1, 1.4, 0.39, 0.0]], "hardest_pull_eV_per_Å": 2.33, "at_a_rise_of_Å": 0.83, "as_ZrCl₄_comes_clear": {"angle_from_the_normal_deg": 32, "kinetic_energy_of_its_sideways_motion_eV": 0.06, "kinetic_energy_of_its_rotation_and_vibration_eV": 0.26, "kinetic_energy_of_the_slab_eV": 0.22, "largest_move_of_an_atom_of_the_slab_Å": 1.04}}, "tests_of_the_method": {"The frozen removal energy in r²SCAN on a shifted 2×2 mesh": {"eV": 6.04, "difference_eV": 0.01, "difference_%": 0.2}}, "structure": {"about": "In Å, with atoms counted from 0.", "cell": [[11.97, 0.0, 0.0], [-4.981, 11.115, 0.0], [0.0, 0.0, 27.4]], "symbols": ["O", "O", "O", "O", "O", "O", "O", "O", "O", "Zr", "Zr", "Zr", "O", "O", "O", "Zr", "Zr", "Zr", "Zr", "Zr", "Zr", "O", "O", "O", "Zr", "Zr", "Zr", "O", "O", "O", "O", "O", "O", "O", "O", "O", "O", "O", "O", "O", "O", "O", "O", "O", "O", "Zr", "Zr", "Zr", "O", "O", "O", "Zr", "Zr", "Zr", "Zr", "Zr", "Zr", "O", "O", "O", "Zr", "Zr", "Zr", "O", "O", "O", "O", "O", "O", "O", "O", "O", "O", "O", "O", "O", "O", "O", "O", "O", "Zr", "Zr", "Zr", "O", "O", "O", "Zr", "Zr", "Zr", "Zr", "Zr", "Zr", "O", "Zr", "Zr", "Zr", "O", "O", "O", "O", "O", "Cl", "Cl", "Cl", "Cl", "Cl", "Cl", "Cl", "Cl", "Cl", "Cl", "Cl", "Cl", "Cl", "Cl"], "positions": [[-3.298, 10.642, 2.0], [2.352, 6.937, 2.0], [8.003, 3.232, 2.0], [5.032, 4.147, 2.446], [10.682, 0.442, 2.446], [-0.619, 7.852, 2.446], [4.436, 0.532, 2.537], [5.106, 7.942, 2.537], [-1.214, 4.237, 2.537], [-1.773, 9.757, 2.899], [3.877, 6.052, 2.899], [9.528, 2.347, 2.899], [2.582, 4.364, 2.926], [8.232, 0.659, 2.926], [-3.069, 8.069, 2.926], [3.832, 2.599, 3.155], [4.501, 10.009, 3.155], [-1.819, 6.304, 3.155], [0.657, 3.833, 3.431], [6.307, 0.128, 3.431], [6.976, 7.538, 3.431], [1.8, 2.027, 3.142], [2.47, 9.437, 3.142], [8.12, 5.732, 3.142], [0.589, 0.353, 3.428], [1.258, 7.762, 3.428], [6.909, 4.058, 3.428], [5.876, 2.143, 3.948], [6.546, 9.553, 3.948], [0.226, 5.848, 3.948], [0.108, 9.667, 4.149], [5.758, 5.962, 4.149], [-0.562, 2.257, 4.149], [-2.708, 10.508, 4.498], [2.943, 6.803, 4.498], [8.593, 3.098, 4.498], [3.739, 2.931, 5.162], [4.445, 10.377, 5.12], [-1.857, 6.699, 5.158], [1.056, 3.905, 5.539], [6.67, 0.216, 5.517], [7.368, 7.61, 5.511], [0.256, 0.322, 5.719], [0.917, 7.721, 5.771], [6.568, 4.03, 5.75], [5.511, 2.086, 6.073], [6.237, 9.468, 6.046], [-0.102, 5.78, 6.089], [4.243, 0.458, 6.301], [4.933, 7.878, 6.247], [-1.401, 4.182, 6.134], [0.402, 9.732, 6.349], [6.038, 6.018, 6.311], [-0.28, 2.298, 6.234], [-2.7, 10.963, 6.54], [2.955, 7.28, 6.482], [8.613, 3.625, 6.502], [-1.525, 9.129, 6.65], [4.079, 5.436, 6.557], [9.757, 1.769, 6.601], [2.826, 3.839, 6.841], [8.462, 0.176, 6.722], [-2.842, 7.553, 6.792], [1.703, 1.867, 7.182], [2.482, 9.325, 7.059], [8.12, 5.636, 7.056], [1.676, 5.675, 7.353], [7.283, 1.977, 7.277], [-3.975, 9.377, 7.265], [4.562, 2.973, 7.683], [5.238, 10.409, 7.565], [-1.106, 6.575, 7.731], [0.504, 10.193, 8.452], [6.117, 6.388, 8.399], [-2.382, 10.971, 8.745], [3.312, 7.417, 8.604], [8.697, 3.713, 8.608], [2.415, 3.744, 8.983], [8.228, 0.132, 8.834], [-3.161, 7.424, 8.949], [1.567, 1.717, 9.363], [2.221, 9.185, 9.211], [7.753, 5.452, 9.217], [0.218, 0.183, 9.514], [0.913, 7.571, 9.344], [6.559, 3.886, 9.834], [2.216, 5.788, 9.502], [7.617, 2.108, 9.39], [-3.624, 9.42, 9.604], [4.556, 3.326, 9.79], [5.268, 10.645, 9.55], [-1.049, 7.148, 9.695], [5.792, 1.47, 9.828], [-0.586, 11.012, 10.04], [4.986, 7.349, 9.939], [2.693, 2.144, 13.881], [-1.497, 9.014, 10.164], [4.172, 5.343, 9.766], [4.037, 9.222, 10.243], [3.378, 1.679, 10.177], [6.363, 8.849, 9.506], [-0.611, 14.668, 12.326], [6.506, 14.225, 8.736], [0.387, 5.384, 11.105], [9.409, 1.526, 11.113], [3.059, 6.999, 11.69], [1.365, 9.995, 11.416], [6.576, 6.42, 11.533], [-2.502, 5.5, 11.081], [4.404, 2.043, 15.475], [1.727, 4.213, 14.459], [0.945, 2.201, 11.774], [1.156, 0.697, 14.898], [3.776, 0.125, 12.588], [-3.991, 9.55, 11.96]], "held_atoms": [0, 1, 2, 3, 4, 5, 6, 7, 8, 9, 10, 11, 12, 13, 14, 15, 16, 17, 18, 19, 20, 21, 22, 23, 24, 25, 26, 27, 28, 29, 30, 31, 32, 33, 34, 35], "kicked_atoms": [95, 109, 110, 112], "direction_of_the_kick": [0, 0, 1], "moves_of_over_0.2_Å_by_the_end_of_the_trial_at_2.031_eV": {"O 85": [-0.09, 0.02, -0.4], "O 92": [-0.05, -0.04, -0.22], "Zr 95": [0.96, -0.63, 2.26], "O 100": [0.04, 0.06, 0.28], "Cl 101": [0.96, -0.39, -0.13], "Cl 106": [-0.23, 0.05, 0.02], "Cl 109": [0.79, 0.11, 2.34], "Cl 110": [0.88, -0.67, 0.92], "Cl 111": [-0.13, 0.24, -0.17], "Cl 112": [0.92, -0.18, 2.65], "Cl 113": [0.6, -0.3, 2.06], "Cl 114": [0.61, 0.75, -0.14]}}, "notes_on_the_results": {"doubts": ["The spare energy rises by only 0.03 eV between the two deciding kicks, so an error of 0.05 eV in it would move the threshold by about 8%."]}, "run_times": ["r²SCAN relaxation in VASP (115 atoms): 972 s on 32 vCPUs (Intel Xeon).", "single point in VASP (r²SCAN), 13 runs (110 to 115 atoms): 246 to 1,937 s each on 32 vCPUs (AMD EPYC, Intel Xeon).", "single points of a free atom or molecule in VASP, in several spin states (r²SCAN), 10 runs (4 to 5 atoms): 140 to 490 s each on 16 vCPUs (AMD EPYC, Intel Xeon).", "a leg of a r²SCAN trajectory in VASP, 21 runs (115 atoms): 957 to 5,150 s each on 32 vCPUs (AMD EPYC, Intel Xeon).", "single points in VASP (r²SCAN, r²SCAN+rVV10, PBEsol, RPBE), 2 runs (111 to 115 atoms): 376 to 936 s each on 32 vCPUs (AMD EPYC).", "single points of a free atom or molecule in VASP, in several spin states (r²SCAN, r²SCAN+rVV10, PBEsol, RPBE) (4 atoms): 454 s on 16 vCPUs (Intel Xeon).", "r²SCAN single point in VASP, with Bader's charges by critic2 (115 atoms): 158 s on 32 vCPUs (AMD EPYC).", "single points in VASP (r²SCAN, HSE06), 2 runs (111 to 115 atoms): 1,413 to 2,529 s each on 32 vCPUs (AMD EPYC, Intel Xeon).", "single points of a free atom or molecule in VASP, in several spin states (r²SCAN, HSE06) (4 atoms): 424 s on 16 vCPUs (AMD EPYC)."]}